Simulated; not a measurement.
{"formula": "Mg2Ni7Al12", "space_group": "P-6", "property": "optical response and colour of a metal", "method": {"name": "r²SCAN", "program": "dft", "known_error": "In our tests on 21 metals, its reflectance near 633 nm missed the measured one by 4 percentage points in the median, but by 19 to 28 in copper, TiN and AuAl₂, and in an earlier test by 38 in VN."}, "notes": ["The spectrum is that of independent particles, without local fields or spin–orbit coupling. The free electrons' damping isn't calculated, but taken as 0.1 eV. The transitions between bands are smeared by 0.1 eV, and their lifetimes, which would smooth peaks and dips, are left out.", "A reflectance is a flat surface's at normal incidence, and the colour is that of its mirror reflection in daylight. They and ε are means over polarisations. The film is free-standing and has that mean ε, and the sunlight is AM1.5G. The sphere is far smaller than the wavelength, and a value for a range is a mean over photon energy. The dip is the lowest clear local minimum from 390 to 750 nm, and its place is only rough.", "The lowest plasmon is taken as the first energy at which ε₁ rises through zero with an ε₂ under 2, or under 5 if that zero is sharp. The strongest peak of energy loss can lie far higher. Over 8 eV ε₁ often grazes zero, so the plasmon can be many eV wide, and another zero could have counted. Its energy hasn't been tested against measurement."], "structure": {"cell": {"a": 10.59, "c": 2.967}, "sites": [["Mg", "1a", 0, 0, 0], ["Mg", "1d", "1/3", "2/3", 0.5], ["Ni", "1e", "2/3", "1/3", 0], ["Ni", "3j", 0.0812, 0.4649, 0], ["Ni", "3k", 0.2401, 0.1967, 0.5], ["Al", "3j", 0.1118, 0.71, 0], ["Al", "3j", 0.4009, 0.1676, 0], ["Al", "3k", 0.0523, 0.2665, 0.5], ["Al", "3k", 0.5168, 0.4166, 0.5]], "relaxed_in": "r²SCAN", "starting_structure": "a calculated one from the Alexandria database"}, "values": {"unscreened_plasma_energy_of_free_electrons_eV": 3.43, "least_unscreened_plasma_energy_over_polarisations_eV": 3.19, "polarisation_of_plasmon_and_onset": "along c", "lowest_plasmon_eV": 16.38, "interband_onset_eV": null, "reflectance_percent": {"450 nm": 52, "550 nm": 52, "633 nm": 57, "650 nm": 58}, "permittivity_at_633_nm": {"ε1": -3.2, "ε2": 20}, "dip_in_reflectance": {"wavelength_nm": 520, "reflectance_percent": 51}, "interband_ε2": {"0.5 eV": 86, "0.75 eV": 59, "1 eV": 44, "1.25 eV": 32, "1.5 eV": 30, "2 eV": 20, "3 eV": 18, "5 eV": 9.3}, "plasmonic_quality_−ε1/ε2_at_633_nm": 0.16, "colour_CIELAB": {"L*": 78, "a*": 3, "b*": 1, "C*": 3}, "sunlight_absorbed_by_an_opaque_piece_percent": 39, "daylight_through_a_10_nm_film_percent": 23, "width_of_hyperbolic_range_eV": 0.0, "absorption_of_a_small_sphere_in_water_um2_per_um3": {"400 to 700 nm": 13, "700 to 1350 nm": 4.5}, "mean_interband_ε2_from_800_to_2500_nm": 47}, "ground_state": {"method": "r²SCAN", "program": "dft", "energy_above_hull_meV_per_atom": 120, "magnetic_order": "none"}, "notes_on_the_results": {"notes": ["The free electrons' plasma energy is 3.43 eV (3.2 across c and 3.9 along c). The plasmon is given for light polarised along c, where the crystal conducts best. That polarisation's ε₁ first rises through zero at 2.36 eV, but with an ε₂ of 16 that is too damped to count as a plasmon. The lowest zero that is sharp, or has little loss, is the plasmon at 16.38 eV.", "For light polarised along c, the ε₂ of the transitions between bands is already over 1 at 0.3 eV, the lowest energy that is looked at, so no onset is given. A clear window, in which it stays under 1 just above the plasmon, is looked for only where the plasmon lies under 5 eV.", "The absorption of a small sphere of it in water has no strong, clear peak between 0.5 and 5 eV, but rises to 54 μm² per μm³ by 5 eV. The sphere's plasmon needs ε₁ near −3.5 and a small ε₂.", "From 2.72 eV to 3.57 eV, ε₁ is negative for one polarisation and positive for another, and that is the widest of several such stretches. But to count as hyperbolic it has to be larger in size than ε₂ in both, and no such range is 0.05 eV wide. Within that stretch it comes nearest at 3.20 eV, where ε is −4.0 + 16i across c and 6.5 + 18i along c."]}, "run_times": {"this_property": ["r²SCAN single point with independent-particle optics (21 atoms, 240 k-points, 219 bands, k·p interpolation between the k-points): 31 s on 16 vCPUs (AMD EPYC)."]}}